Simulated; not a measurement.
{"step": "H in the O vacancy → the vacancy + H on a nearby anion, in a cell of charge +1", "site": "a vacancy of O", "place": "1.6 Å into the amorphous In₂O₃ from interface 2, amorphous In₂O₃ over amorphous HfO₂", "stack": "amorphous HfO₂ on amorphous In₂O₃", "series": ["the reactions of one O vacancy (at O63, a vacancy of O) in a stack of amorphous HfO₂ on amorphous In₂O₃, by the reagent", "the step H in the O vacancy → the vacancy + H on a nearby anion, in a cell of charge +1, at the O vacancy of amorphous In₂O₃ in a stack of amorphous HfO₂ on amorphous In₂O₃, by its depth at interface 2, amorphous In₂O₃ over amorphous HfO₂"], "model": "The clean cell has 250 atoms and is 11.0 × 11.0 Å in the plane. It repeats 14 Å of amorphous In₂O₃ and 12 Å of amorphous HfO₂, with no vacuum. The periodic stack has 14 Å of amorphous In₂O₃ and 12 Å of amorphous HfO₂, with two abrupt interfaces and no hydrogen. Both glasses were melted and quenched together, with walls to keep their cations from mixing, on the learned potential NEP89, and then annealed on the learned potential PET-MAD, while a restraint kept the layers from polarising along the normal. This one was chosen from 8 that r²SCAN relaxed, by their energies, gaps, built-in fields and odd coordinations. r²SCAN aged it by keeping whichever of 420 local disturbances lowered it without ordering the glass further, and relaxed its atoms and its period at a fixed area. It is one model of many possible local structures.", "method": "Plane-wave PAW DFT in our DFT code, with waves that fade out about a cutoff of 510 eV and end at 561, the one k-point (¼, ¼, ¼) and 0.01 eV of Gaussian smearing. A model of springs sketched routes for this step, with its possible partners and the sides from which they meet. A learned potential followed those, and proposed 4 routes. The meta-GGA r²SCAN took a single point at each one's top, and relaxed the ends of each, with all atoms free in a fixed lattice. It ran a climbing-image nudged elastic band of five inner images on 2 of them, and the one with about the lowest top is given, with a preference for the named bonds and for low ends. The screened hybrid HSE06 then relaxed that route's ends and band again. The values in the double range-separated hybrid HISS are single points on HSE06's structures. A charge's periodic images are removed by this study's own solution of Komsa and Pasquarello's model for layered dielectrics. A band edge is the bulk's in the same functional, lined up by the potential in its layer. Every functional's start, top and end were solved with a search for lower electronic states. This is one step at one site of one model, and another mechanism can be lower. The energies have no vibrations, tunnelling or temperature.", "known_errors": "Against 10 measured activation energies of H₂'s reaction with dangling bonds and of the H's loss, with zero-point terms, HSE06 was 0.35 eV off on average (16% of their size). That missed our marks, but beat predicting no change between like cases. The others' mean misses were: HISS 0.36 eV (17%), r²SCAN 0.39 eV (18%). At the Si and Ge of a channel, its barriers counted from H₂ in the gas were on average 0.33 eV too low (21%), and its energies to free an H atom 0.48 eV too high (18%). Some of the measured barriers count from H₂ dissolved in the oxide, which could move that first error by 0.1 eV (6%) either way. Those are all in Si, SiGe, SiC or SiO₂, and no other material's, passivant's or step's energy was checked. In 162 cases drawn at random, a wider search from another seed found a top over 0.1 eV lower in r²SCAN for 11, by up to 1.05 eV (65% of its barrier). In 124 cases, VASP's r²SCAN barrier on the same structures differed by 0.01 eV on average (0.9%).", "notes": ["In HSE06 the program warned that an end may lie above its minimum, which would make the barrier from it too low.", "In r²SCAN an atom over 5 Å away moves by over 0.4 Å between the ends, so the energies may include a change in the stack itself.", "In r²SCAN another route's end, with the products placed otherwise, lies 2.21 eV under this one's, so the barrier from there is that much higher.", "The two paths differ in whether In10–O176, In33–O242, In42–O94 and In40–O176 change, so some of the functionals' spread may come from that."], "conventions": "The reaction energy is the end's less the start's. Each is this route's own local minimum, with the reactants or the products side by side, and their lowest form can lie well under it. Atoms keep their numbers in the clean stack, but for added ones and the site's own H, which follow those, and z runs across the layers. Each near atom is given in one periodic image, so a bond may cross the cell's edge. An IAO charge is an atom's charge in our DFT code's intrinsic atomic orbitals. This thin cell's gap is wider than the bulk's, so it can hold a carrier on atoms that it would leave in a thick layer.", "bonds_in_HSE06": {"broken": ["In9–O94", "In14–O77", "In26–H251", "In33–O182", "In33–O184", "In36–O209", "In42–O81", "O110–Hf154", "Hf154–O234"], "formed": ["In25–O110", "In33–O92", "In33–O242", "In42–O94", "In42–O209", "O94–H251"]}, "barrier_eV": {"HSE06": 0.98, "HISS": 0.99, "r²SCAN": 1.13}, "reverse_barrier_eV": {"HSE06": 0.6, "HISS": 0.51, "r²SCAN": 0.61}, "reaction_energy_eV": {"HSE06": 0.38, "HISS": 0.48, "r²SCAN": 0.52}, "agreement_of_the_functionals": {"spread_of_the_barrier": "0.15 eV, or 15% of HSE06's barrier", "all_give_the_reaction_energy_one_sign": true}, "paths": {"HSE06": {"distance_along_it_angstrom": [0.0, 1.42, 2.76, 4.14, 5.7, 7.11, 8.57], "uncorrected_energy_eV": [0.0, 0.1, 0.1, 0.1, 1.01, 0.4, 0.36], "lengths_angstrom": {"In9–O94": [2.16, 2.35, 2.51, 3.0, 3.18, 3.17, 3.13], "In9–H251": [2.25, 1.94, 1.89, 1.81, 1.85, 2.27, 2.23], "In14–O77": [2.41, 2.36, 2.35, 2.49, 2.88, 2.89, 2.91], "In25–O110": [3.39, 2.74, 2.25, 2.16, 2.16, 2.21, 2.24], "In26–H251": [2.08, 2.36, 2.44, 2.62, 3.28, 3.57, 3.59], "In33–O92": [3.1, 2.2, 2.17, 2.15, 2.15, 2.25, 2.24], "In33–O182": [2.24, 2.96, 2.88, 2.61, 2.4, 2.41, 2.57], "In33–O184": [2.45, 3.12, 2.98, 2.97, 3.02, 3.02, 3.12], "In33–O242": [2.93, 2.81, 2.75, 2.6, 2.51, 2.58, 2.5], "In36–O209": [2.31, 2.69, 2.89, 3.14, 3.21, 3.15, 3.05], "In40–H251": [2.55, 2.18, 2.07, 2.06, 2.21, 2.38, 2.4], "In42–O81": [2.47, 2.55, 2.63, 2.42, 2.4, 2.77, 2.77], "In42–O94": [2.6, 2.22, 2.15, 2.06, 2.12, 2.18, 2.19], "In42–O209": [2.63, 2.39, 2.23, 2.15, 2.14, 2.14, 2.18], "O94–H251": [2.62, 2.42, 2.38, 2.38, 1.36, 0.97, 0.97], "O110–Hf154": [2.11, 2.47, 3.02, 3.13, 3.13, 3.1, 3.07], "Hf154–O234": [2.74, 3.11, 3.22, 3.23, 3.25, 3.23, 3.2]}}, "r²SCAN": {"distance_along_it_angstrom": [0.0, 1.14, 2.18, 3.5, 4.76, 5.88, 6.81], "uncorrected_energy_eV": [0.0, 0.07, 0.13, 0.29, 1.12, 0.54, 0.5], "lengths_angstrom": {"In9–O94": [2.2, 2.3, 2.5, 3.25, 3.2, 3.15, 3.11], "In9–H251": [2.15, 1.98, 1.88, 1.79, 1.84, 2.23, 2.2], "In10–O176": [2.34, 2.53, 2.68, 2.6, 2.62, 2.69, 3.18], "In14–O77": [2.4, 2.37, 2.4, 2.53, 2.74, 2.9, 2.73], "In25–O110": [3.32, 2.94, 2.26, 2.2, 2.2, 2.22, 2.23], "In26–H251": [2.08, 2.24, 2.4, 2.62, 3.27, 3.56, 3.67], "In33–O92": [3.06, 2.26, 2.22, 2.23, 2.22, 2.27, 2.28], "In33–O182": [2.27, 2.79, 2.72, 2.49, 2.43, 2.42, 2.57], "In33–O184": [2.43, 3.06, 3.04, 3.04, 3.04, 3.03, 3.05], "In36–O209": [2.32, 2.59, 2.83, 2.95, 3.02, 3.1, 3.01], "In40–O176": [3.01, 2.94, 2.94, 3.09, 3.14, 3.01, 2.44], "In40–H251": [2.48, 2.24, 2.11, 2.06, 2.19, 2.37, 2.44], "In42–O81": [2.39, 2.44, 2.58, 2.61, 2.6, 2.75, 2.78], "In42–O209": [2.67, 2.47, 2.31, 2.2, 2.18, 2.18, 2.2], "O94–H251": [2.61, 2.47, 2.39, 2.4, 1.4, 0.98, 0.98], "O110–Hf154": [2.12, 2.29, 3.0, 3.07, 3.06, 3.05, 2.99], "Hf154–O234": [2.67, 2.99, 3.18, 3.25, 3.25, 3.18, 3.09]}}}, "hydrogen's_vibrations_in_r²SCAN": {"moving_atoms_with_all_others_held": ["H251"], "harmonic_modes_per_cm": {"start": [665, 804, 1078], "top": ["825i", 888, 1050], "end": [698, 858, 3280]}, "zero_point_energy_to_add_eV": {"barrier": {"H": -0.038, "D": -0.027}, "reverse_barrier": {"H": -0.18, "D": -0.127}, "reaction_energy": {"H": 0.142, "D": 0.1}}}, "rates": {"about": "Estimates as (kT/h) exp(−barrier/kT), with any zero-point term above, and with no entropy or tunnelling. They are for atoms that already lie as at that end, so the supply of a reactant isn't in them. A barrier under 0.15 eV has none, nor has a path with no top between its ends, or an end that is held or that lies over a dip. The isotope ratio is from the harmonic partition functions of the modes above. An error of 0.1 eV is a factor of 18 at 125 °C, and of 6 at 400 °C.", "forward at 125 °C": {"log10_per_second": {"HSE06": 1.0, "HISS": 0.9, "r²SCAN": -0.9}, "spread_in_decades": 1.9, "rate_over_that_with_D_for_every_moving_H": 1.6}, "forward at 400 °C": {"log10_per_second": {"HSE06": 6.1, "HISS": 6.0, "r²SCAN": 5.0}, "spread_in_decades": 1.1, "rate_over_that_with_D_for_every_moving_H": 1.5}, "reverse at 125 °C": {"log10_per_second": {"HSE06": 7.6, "HISS": 8.7, "r²SCAN": 7.5}, "spread_in_decades": 1.2, "rate_over_that_with_D_for_every_moving_H": 4.9}, "reverse at 400 °C": {"log10_per_second": {"HSE06": 10.0, "HISS": 10.7, "r²SCAN": 9.9}, "spread_in_decades": 0.8, "rate_over_that_with_D_for_every_moving_H": 2.6}}, "electrons_in_HSE06": {"gap of amorphous In₂O₃, eV": 2.04, "start": {"iao_charges": {"H251": -0.24, "In9": 1.18, "In25": 1.14, "In26": 1.14, "In40": 1.19, "O94": -0.8}}, "top": {"iao_charges": {"H251": 0.11, "In9": 0.78, "In25": 1.17, "In26": 1.19, "In40": 1.17, "O94": -0.78}, "localised orbitals over the valence edge of amorphous In₂O₃": [{"eV": 1.06, "spin": "both", "filling": 1.0, "largest_shares": {"H251": 0.24, "O94": 0.21, "In9": 0.14, "O53": 0.05}}, {"eV": 4.66, "spin": "both", "filling": 0.0, "largest_shares": {"In40": 0.1, "H251": 0.04, "In9": 0.03, "O94": 0.03}}]}, "end": {"iao_charges": {"H251": 0.34, "In9": 0.69, "In25": 1.17, "In26": 1.16, "In40": 1.05, "O94": -0.7}, "localised orbitals over the valence edge of amorphous In₂O₃": [{"eV": 1.28, "spin": "both", "filling": 1.0, "largest_shares": {"In9": 0.24, "H251": 0.11, "In40": 0.1, "O53": 0.07}}, {"eV": 4.6, "spin": "both", "filling": 0.0, "largest_shares": {"In40": 0.09, "In9": 0.06, "In6": 0.03, "O94": 0.02}}]}}, "ends_in_HSE06": {"start": [{"atom": "H251", "bonds_angstrom": {"In26": 2.075}}, {"atom": "In9", "bonds_angstrom": {"O53": 2.133, "O211": 2.143, "O94": 2.161, "O213": 2.165, "O71": 2.19}}, {"atom": "In25", "bonds_angstrom": {"O53": 2.081, "O77": 2.13, "O80": 2.133, "O192": 2.148, "O182": 2.151}}, {"atom": "In26", "bonds_angstrom": {"H251": 2.075, "O110": 2.09, "O114": 2.113, "O99": 2.188, "O75": 2.194, "O176": 2.246}}, {"atom": "In40", "bonds_angstrom": {"O94": 2.068, "O221": 2.081, "O199": 2.147, "O179": 2.177, "O192": 2.185}}, {"atom": "O94", "bonds_angstrom": {"In40": 2.068, "In9": 2.161, "In36": 2.164}, "bond_angles_degrees": [104.3, 109.1, 115.2]}], "end": [{"atom": "H251", "bonds_angstrom": {"O94": 0.972}}, {"atom": "In9", "bonds_angstrom": {"O53": 2.153, "O71": 2.163, "O211": 2.18, "O213": 2.31}, "bond_angles_degrees": [74.0, 78.5, 79.5, 82.4, 118.1, 134.5]}, {"atom": "In25", "bonds_angstrom": {"O53": 2.094, "O182": 2.15, "O77": 2.172, "O80": 2.177, "O192": 2.231, "O110": 2.241}}, {"atom": "In26", "bonds_angstrom": {"O110": 2.057, "O114": 2.089, "O75": 2.137, "O99": 2.185, "O176": 2.26}}, {"atom": "In40", "bonds_angstrom": {"O221": 2.134, "O192": 2.148, "O179": 2.154, "O94": 2.203, "O199": 2.216}}, {"atom": "O94", "bonds_angstrom": {"H251": 0.972, "In36": 2.164, "In42": 2.191, "In40": 2.203}, "bond_angles_degrees": [89.7, 96.0, 97.3, 99.5, 111.6, 148.6]}]}, "near_atoms_in_HSE06_angstrom": {"start": {"H251": [0.78, -1.94, 0.37], "O94": [-0.14, 0.41, -0.36], "In9": [1.21, 0.07, 1.28], "In40": [0.6, -0.76, -1.89], "O114": [-1.63, -1.12, 1.87], "In36": [-2.2, -0.15, 0.01], "In42": [-1.23, 2.72, -0.87], "O179": [2.0, 0.88, -2.19], "O209": [-1.97, 1.67, 1.42], "O211": [2.61, 1.58, 0.68], "O213": [0.48, 1.49, 2.74], "O176": [-1.89, -2.2, -0.83], "In26": [-0.91, -2.93, 1.06], "O53": [3.03, -1.02, 1.08], "O189": [0.84, 3.39, -0.86], "O110": [-0.17, -4.32, -0.32], "O192": [2.47, -1.9, -1.99], "O71": [1.37, -1.01, 3.18], "O248": [-2.89, 1.47, -1.1], "O81": [-0.5, 2.19, -3.16], "O221": [0.15, -2.59, -2.78], "O199": [0.02, -0.21, -3.88], "In25": [2.83, -2.76, -0.06], "Hf148": [1.45, 1.39, -4.08], "Hf154": [-1.21, -3.94, -2.12], "In45": [1.8, 0.7, 4.37], "In14": [4.93, -0.16, 0.58], "O234": [-1.72, 4.36, -2.07], "O80": [2.68, -3.82, 1.79], "O92": [-1.53, 4.19, 0.66], "O77": [4.78, -2.19, -0.71], "O184": [3.46, 4.12, 0.19], "In33": [1.3, 5.25, -0.01], "O182": [2.82, -4.59, -1.18], "O242": [0.51, -5.11, -2.76]}, "top, those over 0.1 Å from the start": {"H251": [0.0, 0.0, 0.0], "O94": [-0.84, 0.36, -1.01], "In9": [1.29, 0.01, 1.32], "O114": [-1.73, -1.03, 1.66], "In36": [-2.58, -0.47, -0.25], "In42": [-1.24, 2.44, -0.9], "O179": [1.9, 0.89, -2.18], "O209": [-1.65, 2.24, 1.18], "O211": [2.68, 1.5, 0.7], "O176": [-1.99, -2.44, -0.83], "O53": [3.07, -1.22, 1.05], "O189": [0.78, 3.31, -0.8], "O110": [0.6, -3.58, 0.0], "O192": [2.36, -1.96, -1.99], "O71": [1.5, -0.92, 3.21], "O248": [-3.46, 1.41, -0.58], "O221": [0.1, -2.6, -2.89], "In25": [2.67, -2.97, -0.02], "Hf154": [-1.46, -3.75, -2.35], "In45": [1.81, 0.84, 4.41], "In14": [4.8, -0.1, 0.62], "O234": [-1.9, 4.04, -1.98], "O80": [2.81, -3.85, 1.95], "O92": [-1.06, 5.05, 0.76], "O77": [4.57, -2.54, -0.9], "O184": [3.56, 3.95, 0.13], "In33": [0.88, 5.31, -0.12], "O182": [2.77, -4.77, -1.26], "O242": [0.26, -5.11, -2.47]}, "end, those over 0.1 Å from the start": {"H251": [-0.33, 0.53, -0.06], "O94": [-0.77, 0.63, -0.92], "In9": [1.35, -0.16, 1.24], "O114": [-1.77, -0.95, 1.6], "In36": [-2.61, -0.35, -0.33], "In42": [-1.48, 2.69, -0.72], "O209": [-1.83, 2.08, 1.35], "O211": [2.77, 1.4, 0.71], "O213": [0.58, 1.46, 2.69], "In26": [-0.98, -2.81, 1.07], "O53": [3.17, -1.31, 1.09], "O189": [0.76, 3.28, -0.77], "O110": [0.54, -3.68, -0.01], "O192": [2.42, -2.0, -2.0], "O71": [1.48, -1.02, 3.22], "O248": [-3.35, 1.49, -0.87], "O81": [-0.53, 2.19, -3.27], "In25": [2.68, -3.01, -0.03], "Hf154": [-1.43, -3.72, -2.37], "In14": [4.82, -0.08, 0.63], "O234": [-1.88, 4.13, -2.08], "O80": [2.72, -3.88, 1.97], "O92": [-1.3, 4.62, 0.55], "O77": [4.6, -2.54, -0.91], "O184": [3.56, 3.96, 0.21], "In33": [0.75, 5.25, -0.12], "O182": [2.81, -4.76, -1.28], "O242": [0.28, -5.11, -2.49]}}, "other_routes_in_r²SCAN": ["Its top lies 0.27 eV over the given one's."], "run_times": ["r²SCAN relaxation in our DFT code (250 atoms): 114 s on 16 vCPUs (AMD EPYC).", "r²SCAN single point with a search for lower states in our DFT code, 4 runs (250 atoms): 163 to 257 s each on 32 vCPUs (AMD EPYC).", "sketches of the reaction's routes from a model of springs: 6 s on 2 vCPUs (AMD EPYC).", "searches for saddles and their ends with a learned potential, and not DFT (250 atoms): 67 s on one shared H100.", "r²SCAN single point in our DFT code, 4 runs (250 atoms): 66 to 136 s each on 16 vCPUs (AMD EPYC, Intel Xeon).", "r²SCAN relaxation of a reaction's end in our DFT code, 8 runs (250 atoms): 168 to 536 s each on 16 vCPUs (AMD EPYC, Intel Xeon).", "r²SCAN elastic band in our DFT code, 2 runs (250 atoms): 849 to 1,561 s each on 32 vCPUs (AMD EPYC, Intel Xeon).", "HSE06 relaxation in our DFT code (250 atoms): 29 s on one H200.", "HSE06 single point with a search for lower states in our DFT code, 4 runs (250 atoms): 55 to 63 s each on one H200.", "HSE06 relaxation of a reaction's end in our DFT code, 2 runs (250 atoms): 23 to 24 s each on one H200.", "HSE06 elastic band in our DFT code (250 atoms): 246 s on one H200.", "HISS single point with a search for lower states in our DFT code, 4 runs (250 atoms): 75 to 93 s each on one H200.", "r²SCAN displacements of hydrogen in our DFT code, 3 runs (250 atoms): 220 to 359 s each on 16 vCPUs (AMD EPYC)."]}